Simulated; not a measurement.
{"formula": "V5Mn6Ge", "space_group": "Cmmm", "property": "magnetocrystalline anisotropy and orbital moments", "method": {"name": "r²SCAN with spin–orbit coupling, in the projected form, by second variation, summed by tetrahedra, without the spins' canting", "program": "dft", "known_error": "On 20 ferromagnetic metals in our tests, given their measured structures and orders, it had the measured easy direction for 16 and the anisotropy constant within a factor of two for 10, but another order can reverse its sign. r²SCAN has no unique form for spins that can tilt. On 60 random magnets with small cells, in the DFT code but with smearing, older PAW data and coarser k-meshes, the spin–orbit part in its multicollinear form, which we trust less, differed from the projected form's by a median of 21%, and had the other sign for 6."}, "notes": ["The anisotropy field is 2K/M, the magnetic hardness is √(K/μ₀M²), and the bound on the energy product is for a coercivity as large as that field.", "The anisotropy is for 0 K, and includes the dipolar energy. We haven't tested the orbital moments against measurements.", "The remaining notes are on the crystal's structure and ground state.", "r²SCAN can give a metal moments that are too large, or that the real one lacks, and can choose the wrong order.", "r²SCAN's large moments on V made several metals' volumes over 5% too large in our tests."], "caution": "The crystal's structure or ground state is in some doubt; see the notes after the results.", "values": {"anisotropy_constant_MJ_per_m3": 0.086, "anisotropy_energy_meV_per_magnetic_atom": 0.0079, "easy_axis": "c", "hard_axis": "b", "direction_is_clear_of_the_k_point_error": true, "anisotropy_field_T": 0.59, "magnetic_hardness_parameter": 0.9, "bound_on_the_energy_product_kJ_per_m3": 27, "spin_magnetisation_T": 0.37, "orbital_moments_μB": {"spins along c": {"V1": -0.023, "V2": -0.023, "V3": -0.022, "Mn1": 0.012, "Mn2": 0.01}, "spins along a": {"V1": -0.022, "V2": -0.023, "V3": -0.022, "Mn1": 0.012, "Mn2": 0.01}}}, "structure": {"cell": {"a": 4.237, "b": 12.721, "c": 6.004}, "sites": [["V", "2a", 0, 0, 0], ["V", "4i", 0, 0.3334, 0], ["V", "4j", 0, 0.3367, 0.5], ["Mn", "4l", 0, 0.5, 0.2429], ["Mn", "8n", 0, 0.1682, 0.248], ["Ge", "2d", 0, 0, 0.5]], "relaxed_in": "r²SCAN", "starting_structure": "a calculated one from the Alexandria database"}, "ground_state": {"method": "r²SCAN", "program": "dft", "energy_above_hull_meV_per_atom": 0, "magnetic_order": "ferrimagnetic"}, "notes_on_the_results": {"notes": ["In the calculated order, spins are opposed in all of the Mn1–V1 pairs at 2.57 Å and in all of the Mn1–V2 pairs at 2.57 Å. An element's sites are numbered as they come in the structure. The real crystal's pattern can be another.", "Spin–orbit coupling is added to the collinear state by second variation. In r²SCAN the spin moments within atomic spheres are V1 −1.99, V2 −2.06, V3 −2.10, Mn1 2.95, Mn2 2.95, Ge −0.06 μB. The magnetic atoms are taken to be those of V1, V2, V3, Mn1 and Mn2.", "The easiest direction is c. Spins along a cost 0.0079 meV per magnetic atom more, and along b, the hardest, 0.0121. The barrier between the first two is K = 0.086 MJ/m³, to within about 0.003 from the k-points and how they are summed.", "In meV per magnetic atom, the energy along a less that along c is made of +0.0068 from spin–orbit coupling in second variation with smearing, +0.0003 from removing the smearing and +0.0009 from the dipolar fields between the atoms (without a sample's shape). Half the change in each element's spin–orbit energy is V +0.0033, Mn +0.0024, Ge +0.0011. That splits what two elements cause together equally between them, and would add up to the first part if second order were exact.", "Orbital moments are means over a site's atoms, projected on orthogonalised (Löwdin) atomic orbitals, in second variation, and positive where parallel to the atom's spin.", "The dipolar part is summed over the spin density of the run without spin–orbit coupling. It leaves out each atom's field on itself, taking an atom to be all the points that lie nearest to it. With touching spheres as the atoms, it would be +0.0012 meV per magnetic atom, in place of +0.0009.", "In its projected form, r²SCAN sees the spin density only along the direction that is being tested, so a tilt of the spins away from that direction has no exchange field. Symmetry lets the spins cant when they lie along some of these directions. The projected form leaves out the energy of that canting, which can exceed the whole anisotropy, and reverse its sign.", "The finest k-mesh has 2,400 points. The directions' energies are summed on it by tetrahedra, which have no smearing but converge more slowly with the k-mesh. The density, the spin and orbital moments and the elements' shares have a Gaussian smearing of 0.1 eV. The PAW data and the cutoff, of 528 eV, are the defaults of the DFT code.", "The remaining notes are on the crystal's structure and ground state.", "A non-collinear magnetic order, of which none was calculated, is likely to be lower."]}, "run_times": {"this_property": ["r²SCAN single point (12 atoms, 300 k-points, spin-polarised): 54 s on 8 vCPUs (Intel Xeon).", "NumPy and SciPy, dipolar sum over the spin density: 10 s on 8 vCPUs (Intel Xeon).", "r²SCAN single point with force-theorem magnetic anisotropy, continued from the converged state (12 atoms, 300 k-points, 2,400-point k-mesh for the non-self-consistent bands, spin-polarised): 9.1 min on 8 vCPUs (Intel Xeon).", "Together these used 81 vCPU-minutes."]}}